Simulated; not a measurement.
{"formula": "MnFeNi4", "space_group": "C2/m", "property": "magnetic ground state among collinear orders", "method": {"name": "r²SCAN", "program": "dft", "known_error": "On metals of V to Ni other than oxides and halides in our tests, it told rightly whether a magnet has a net moment or is an antiferromagnet in 82 of 96, made strong magnets' net moments 14% too large on average, and gave moments to 13 of 22 that have no magnetic order. Its competing phases and elements may have used any of our builds. Put on one zero, their energies agreed within 0.13 meV per atom in nine of ten, but about one magnetic run in fifty ended in another state."}, "notes": ["The moments are spins alone, and a site's is that within a sphere whose radius is about 0.4 of its atom's shortest bond.", "A label such as Ni1 counts that element's sites, in the structure's order.", "Moments that are too large can reverse the polarisation's sign, as they do in iron.", "r²SCAN puts the magnetic metals Cr, Fe and Co too low in energy beside many of their compounds, so one that has been made can seem unstable, most of all where that element is among its competing phases.", "In our tests r²SCAN made most magnetic metals' net moments too large, a few by over half. A weak moment can be several times too large, and even a large one may not be real."], "caution": "Some of these results are doubtful; see the notes after them.", "structure": {"cell": {"a": 8.168, "b": 3.35, "c": 5.221, "beta": 108.62}, "sites": [["Mn", "2a", 0, 0, 0], ["Fe", "2c", 0, 0, 0.5], ["Ni", "4i", 0.3328, 0, 0.6592], ["Ni", "4i", 0.3343, 0, 0.1739]], "relaxed_in": "r²SCAN", "starting_structure": "a calculated one from the Alexandria database"}, "values": {"magnetic_order": "ferromagnetic", "kind_of_order_is_decided_in_this_method": true, "net_moment_μB_per_formula_unit": 9.07, "magnetisation_T": 1.56, "site_moments_μB": {"Mn": 3.5, "Fe": 3.06, "Ni1": 0.72, "Ni2": 0.7}, "spin_polarisation_at_fermi_level_percent": -47, "list_of_orders": [{"order": "parallel spins", "energy_meV_per_magnetic_atom": 0}, {"order": "spins opposed in none of the Fe–Mn pairs at 2.61 Å and half of the Mn–Mn pairs at 4.41 Å", "energy_meV_per_magnetic_atom": 16.5}, {"order": "spins opposed in none of the Fe–Mn pairs at 2.61 Å and all of the Mn–Mn pairs at 4.41 Å", "energy_meV_per_magnetic_atom": 28}, {"order": "Fe opposed to Mn (spins opposed in all of the Fe–Mn pairs at 2.61 Å and none of the Mn–Mn pairs at 4.41 Å)", "energy_meV_per_magnetic_atom": 47}]}, "ground_state": {"method": "r²SCAN", "program": "dft", "energy_above_hull_meV_per_atom": 95}, "notes_on_the_results": {"notes": ["By their coarse meshes of k-points, the list's energies can be several meV off.", "The polarisation is averaged over about 0.1 eV, and is negative since it favours the minority spin.", "This is the lowest state found from 11 collinear starts. The list's distances and energies, per Mn or Fe or Ni atom, are from rougher runs with fewer k-points, on the structure relaxed from parallel spins. With the two compared states relaxed and with the full k-points, the best other state of short period (spins opposed in none of the Fe–Mn pairs at 2.61 Å and all of Mn–Mn at 4.41 Å) lies 24 meV per Mn or Fe or Ni atom higher. An order that turns over less often, as with two layers up and two down, or unevenly, as with one spin in four, lies closer to parallel spins, at +14.7 meV per Mn or Fe or Ni atom with the full k-points, but isn't counted as the best other state. The list leaves out further states, from +36 up."]}}